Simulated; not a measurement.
{"formula": "ScNi2Sn", "space_group": "Fm-3m", "property": "pair of antisites", "of": {"defect": "Ni and Sc on each other's sites", "charge": 0}, "method": {"name": "r²SCAN supercell, relaxed in a fixed cell", "program": "dft", "known_error": "It wasn't checked against measurement; in our tests larger cells changed it by up to 0.52 eV, and may change it by more where the two atoms aren't neighbours or leave their sites."}, "notes": ["Two nearby atoms of unlike elements, from among Ni, Sc and Sn, were exchanged in a supercell of 64 atoms that repeats every 10.8 Å, and all atoms were relaxed in the fixed cell.", "The values leave out spin–orbit coupling."], "structure": {"cell": {"a": 6.21}, "sites": [["Sc", "4a", 0, 0, 0], ["Ni", "8c", 0.25, 0.25, 0.25], ["Sn", "4b", 0.5, 0.5, 0.5]], "relaxed_in": "r²SCAN", "starting_structure": "a measured one from the Crystallography Open Database"}, "values": {"energy_to_exchange_two_nearby_atoms_eV": 2.27}, "ground_state": {"method": "r²SCAN", "program": "dft", "energy_above_hull_meV_per_atom": 5, "magnetic_order": "none"}, "notes_on_the_results": {"notes": ["The cheapest pair is Ni–Sc (2.69 Å), whose exchange takes 2.27 eV.", "The mean distance to the atoms that were nearest to each site goes from 2.69 to 2.96 Å with Sc on Ni's site (3 Sc, 1 Ni and 4 Sn, which end at 2.38 to 3.50 Å) and from 2.69 to 2.57 Å with Ni on Sc's site (1 Sc and 7 Ni, which end at 2.38 to 2.82 Å). Those atoms are each site's nearest before the swap, and needn't be so afterwards. The distances that shorten by 0.4 Å or more, to under 3.6 Å, are 3 Ni–Sc from 3.10 to 2.53 Å and 3 Ni–Sc from 4.39 to 3.44 Å. In all, 1 Ni and 1 Sc move by 0.7 to 1.0 Å.", "One Ni lies 5.1 Å away, about as far as the supercell reaches, yet its bond to one Ni, which is 4.4 Å from the defect, goes from 3.10 to 3.26 Å. So the distortion may be that of the defect and its copies together, and a lone one's may differ. A learned potential (PET-OMat) gave DFT its first guesses, and found no other low minimum by pushing the atoms around this pair, leaving aside any in which it goes back. Also relaxed: Sc–Sn (3.10 Å), 0.29 eV higher; Ni–Sn (2.69 Å), 0.49 eV higher. That comparison is only on the relaxation's coarser k-points."]}, "run_times": {"this_property": ["The learned potential PET-OMat, relaxations of a supercell with an antisite pair (64 atoms, 3 defect positions): 31 s on 16 vCPUs (AMD EPYC).", "r²SCAN relaxation in a fixed cell, 4 runs (64 atoms, 3×3×3 k-mesh): from 47 s (5 steps) to 78 s (7 steps) on 16 vCPUs (AMD EPYC), summing to 4.0 min.", "r²SCAN single point, 7 runs (64 atoms): from 71 s (3×3×3 k-mesh, spin-polarised) to 3.4 min (6×6×6 k-mesh) on 16 vCPUs (AMD EPYC), summing to 12 min.", "r²SCAN single point, 2 runs (4 atoms): 5 s (432 k-points) and 8 s (3,456 k-points) on 4 vCPUs (AMD EPYC).", "Together these used 4.3 vCPU-hours.", "Its runs, timed or not, include those on the perfect crystal."]}}